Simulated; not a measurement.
{"material": "amorphous Al₆₀Si₂₃Ta₁₇ oxide", "nominal_atomic_percent": {"Al": 21.54, "O": 64.09, "Si": 8.26, "Ta": 6.1}, "how_its_cells_were_made": "The learned potential PET-MAD-S 1.6 cooled 6 melts of about 101 atoms (starting temperature 3400 to 4200 K) at 75 to 91 K/ps, with its pressure corrected to DFT's, to 45% of their starting temperature, and then to 300 K in a few ps. VASP, in r²SCAN+rVV10 without spin, then relaxed each glass's atoms and volume at 0 K. Springs kept the hot anions from pairing. So fast a quench leaves more disorder than a real glass has, and the composition may really crystallise or unmix.", "cell": "Number 2 of 6. One cell's values scatter about the glass's.", "atoms_in_the_cell": {"Al": 22, "O": 66, "Si": 9, "Ta": 6}, "structure": {"method": "A learned potential's quench, last relaxed in r²SCAN+rVV10 by our DFT code.", "cubic_cell_side_angstrom": 10.843, "positions_angstrom": {"Al": [[2.3, 0.95, 7.74], [9.24, 4.77, 7.72], [3.94, 9.09, 3.46], [0.78, 5.68, 8.86], [6.91, 2.53, 8.33], [6.64, 7.96, 8.69], [8.7, 8.17, 3.5], [2.6, 4.98, 10.76], [3.76, 3.75, 8.57], [9.55, 10.75, 4.29], [8.3, 2.16, 5.73], [1.2, 8.18, 3.42], [3.5, 1.89, 10.38], [7.89, 8.52, 0.52], [5.22, 9.05, 6.2], [9.67, 8.01, 8.67], [10.5, 8.17, 5.57], [10.07, 0.78, 1.55], [5.67, 6.48, 4.16], [2.77, 4.57, 5.69], [8.06, 9.66, 6.3], [5.45, 3.57, 5.83]], "O": [[5.35, 2.95, 2.6], [8.52, 5.27, 6.21], [2.87, 7.71, 2.82], [7.24, 1.85, 0.98], [1.86, 10.69, 9.03], [1.28, 7.15, 7.98], [5.29, 8.72, 9.5], [6.75, 2.57, 6.58], [2.28, 9.63, 4.08], [0.31, 0.6, 4.72], [5.62, 10.71, 5.92], [10.47, 9.1, 3.96], [3.44, 4.27, 4.11], [0.48, 7.11, 2.18], [8.96, 0.87, 2.91], [2.89, 9.14, 0.17], [5.6, 3.7, 8.74], [7.14, 1.12, 9.27], [4.57, 0.59, 0.01], [6.78, 1.29, 4.08], [9.16, 5.58, 0.75], [6.86, 10.07, 0.38], [4.98, 8.12, 4.67], [8.27, 3.23, 4.31], [1.01, 9.35, 6.29], [0.85, 5.67, 10.62], [0.81, 1.75, 7.58], [3.24, 6.21, 6.05], [6.14, 4.97, 5.01], [3.77, 8.77, 7.09], [8.12, 9.43, 4.57], [6.73, 8.71, 7.08], [9.42, 8.66, 6.99], [6.71, 4.67, 0.02], [2.51, 4.97, 8.9], [4.0, 3.86, 6.77], [3.75, 3.61, 10.52], [3.47, 1.96, 8.6], [9.49, 6.99, 4.66], [8.7, 0.47, 5.96], [4.91, 6.05, 2.68], [3.48, 6.38, 0.48], [6.99, 7.04, 0.84], [1.16, 7.29, 5.01], [7.35, 6.85, 3.69], [2.74, 2.14, 2.73], [9.78, 6.28, 8.55], [10.02, 4.93, 3.23], [0.51, 10.43, 1.31], [7.5, 4.57, 2.42], [9.2, 0.47, 0.04], [4.58, 2.15, 4.82], [4.83, 8.53, 1.79], [10.84, 8.67, 9.82], [1.21, 3.86, 5.89], [1.97, 1.67, 0.3], [0.02, 2.33, 1.83], [8.87, 8.65, 1.87], [6.45, 6.25, 8.61], [8.14, 8.38, 9.55], [0.05, 4.21, 8.17], [4.65, 10.69, 3.42], [7.97, 3.99, 8.71], [2.69, 0.48, 6.1], [9.53, 3.0, 6.66], [1.7, 4.21, 1.48]], "Si": [[5.36, 0.67, 4.57], [1.54, 10.58, 5.27], [3.95, 2.93, 3.44], [0.3, 3.09, 6.97], [3.98, 7.0, 1.83], [7.62, 0.66, 10.75], [6.65, 4.84, 9.29], [7.55, 5.56, 1.08], [1.58, 2.54, 1.61]], "Ta": [[1.22, 9.85, 10.52], [7.23, 2.55, 2.71], [0.02, 5.45, 1.61], [4.77, 9.61, 0.15], [2.31, 7.71, 6.59], [8.45, 5.33, 4.38]]}}, "density": {"method": "The volume that VASP's r²SCAN+rVV10 gave after the learned potential's quench.", "known_error": "It was 4% from the measured density (root mean square) in 45 oxide glasses and dense films.", "g_per_cm3": 3.89}, "thermal_conductivity": {"method": "Calculated by the harmonic theory of Allen and Feldman, in r²SCAN+rVV10 without spin, by our plane-wave PAW DFT code. That relaxed the cell's atoms again at its volume, to 0.003 eV/Å, and found its force constants by perturbation theory, at 500 eV and Γ. They were interpolated to 4×4×4 wavevectors, with the long-ranged forces of the Born charges. A mode's diffusivity sums its couplings to the others by the heat flux, and we gave that sum's delta function a Gaussian's standard deviation of 1.4 meV, which is four spacings of the lower half of the modes. The modes have Bose–Einstein statistics, and the structure is frozen at every temperature. Anharmonicity, the long free paths of sound waves, any electrons' heat and a film's interfaces are left out.", "known_error": "It usually reads low, and it failed its check on films. For about 55 bulk oxide glasses at room temperature, it gave a median 0.8 of the measured value, and 0.65 to 1.1 for eight in ten. About a quarter of those were measured as diffusivities, which we multiplied by our own heat capacities. For 19 oxide and nitride films the median was 0.8 too, but that range was 0.5 to 1.6, and it predicted the changes between one laboratory's films no better than assuming none. In–Zn and In–Ga–Zn oxides read 0.45 to 0.75, and no oxide of Hf or Zr could be checked. Other temperatures are nearly unchecked, and the cold values can be much lower still, as Si₃N₄'s was at 100 K.", "at_300_k_w_per_m_k": 0.897, "along_x_y_and_z_at_300_k_w_per_m_k": [0.947, 0.91, 0.835], "by_temperature_w_per_m_k": {"100 K": 0.395, "150 K": 0.581, "200 K": 0.719, "250 K": 0.821, "300 K": 0.897, "400 K": 1.0, "500 K": 1.06, "600 K": 1.1}}, "dielectric_response": {"method": "Perturbation theory in r²SCAN+rVV10 by our DFT code, on a shifted 2×2×2 mesh, with the ions' part from the harmonic modes at Γ. One soft mode can dominate that part in a cell.", "known_error": "These weren't themselves checked against measurements. In 356 oxide cells both constants were a median 2% above those of a method in VASP, whose static constant erred by about 25% against measured oxides. That one was 1.6 to 1.8 times too high for five of nine films with much La or Zr, and only 0.4 to 0.6 of the four highest measured constants, those of Nb₂O₅, SrTa₂O₆, LaLuO₃ and a bismuth borate.", "electronic_dielectric_constant": 2.87, "static_dielectric_constant": 7.5, "mean_born_charges_e": {"Al": 2.85, "O": -1.85, "Si": 3.29, "Ta": 4.92}}, "run_times": ["r²SCAN+rVV10 relaxation, perturbation theory with a field and Allen–Feldman sums in our DFT code (103 atoms): 392 s on 16 vCPUs (AMD EPYC)."]}